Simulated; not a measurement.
{"formula": "Cr4MnGa", "space_group": "C2/m", "property": "magnetocrystalline anisotropy and orbital moments", "method": {"name": "r²SCAN with spin–orbit coupling, in the projected form, by second variation, summed by tetrahedra, without the spins' canting", "program": "dft", "known_error": "On 20 ferromagnetic metals in our tests, given their measured structures and orders, it had the measured easy direction for 16 and the anisotropy constant within a factor of two for 10, but another order can reverse its sign. r²SCAN has no unique form for spins that can tilt. On 60 random magnets with small cells, in the DFT code but with smearing, older PAW data and coarser k-meshes, the spin–orbit part in its multicollinear form, which we trust less, differed from the projected form's by a median of 21%, and had the other sign for 6."}, "notes": ["The anisotropy is for 0 K, and includes the dipolar energy. We haven't tested the orbital moments against measurements.", "The remaining notes are on the crystal's structure and ground state.", "r²SCAN puts the magnetic metals Cr, Fe and Co too low in energy beside many of their compounds, so one that has been made can seem unstable, most of all where that element is among its competing phases.", "r²SCAN can give a metal moments that are too large, or that the real one lacks, and can choose the wrong order.", "r²SCAN's large moments on Cr made several metals' volumes over 5% too large in our tests."], "structure": {"cell": {"a": 8.983, "b": 4.233, "c": 5.192, "beta": 124.51}, "sites": [["Cr", "4i", 0.3274, 0, 0.1545], ["Cr", "4i", 0.3391, 0, 0.6643], ["Mn", "2a", 0, 0, 0], ["Ga", "2c", 0, 0, 0.5]], "relaxed_in": "r²SCAN", "starting_structure": "a calculated one from the Alexandria database"}, "values": {"anisotropy_constant_MJ_per_m3": 0.11, "anisotropy_energy_meV_per_magnetic_atom": 0.011, "easy_axis": "[0.18 0 1]", "hard_axis": "b", "direction_is_clear_of_the_k_point_error": true, "orbital_moments_μB": {"spins along [0.18 0 1]": {"Cr1": -0.012, "Cr2": -0.014, "Mn": 0.009}, "spins along [1 0 0.54]": {"Cr1": -0.01, "Cr2": -0.013, "Mn": 0.008}}}, "ground_state": {"method": "r²SCAN", "program": "dft", "energy_above_hull_meV_per_atom": 51, "magnetic_order": "antiferromagnetic"}, "notes_on_the_results": {"notes": ["In the calculated order, spins are opposed in all of the Cr1–Cr1 pairs at 2.54 Å and in all of the Cr1–Mn pairs at 2.57 Å. An element's sites are numbered as they come in the structure. The real crystal's pattern can be another.", "Spin–orbit coupling is added to the collinear state by second variation. In r²SCAN the spin moments within atomic spheres are Cr1 ±2.64, Cr2 ±2.80, Mn ±3.42, Ga ±0.03 μB. The magnetic atoms are taken to be those of Cr1, Cr2 and Mn.", "The easiest direction is [0.18 0 1]. Spins along [1 0 0.54] cost 0.0108 meV per magnetic atom more, and along b, the hardest, 0.0151. The barrier between the first two is K = 0.107 MJ/m³, to within about 0.006 from the k-points and how they are summed.", "In meV per magnetic atom, the energy along [1 0 0.54] less that along [0.18 0 1] is made of +0.0037 from spin–orbit coupling in second variation with smearing, −0.0005 from removing the smearing and +0.0076 from the dipolar fields between the atoms (without a sample's shape). Half the change in each element's spin–orbit energy is Cr +0.0081, Mn −0.0034, Ga −0.0011. That splits what two elements cause together equally between them, and would add up to the first part if second order were exact.", "Orbital moments are means over a site's atoms, projected on orthogonalised (Löwdin) atomic orbitals, in second variation, and positive where parallel to the atom's spin.", "The dipolar part is summed over the spin density of the run without spin–orbit coupling. It leaves out each atom's field on itself, taking an atom to be all the points that lie nearest to it. With touching spheres as the atoms, it would be +0.0077 meV per magnetic atom, in place of +0.0076.", "In its projected form, r²SCAN sees the spin density only along the direction that is being tested, so a tilt of the spins away from that direction has no exchange field. Symmetry lets the spins cant when they lie along some of these directions. The projected form leaves out the energy of that canting, which can exceed the whole anisotropy, and reverse its sign.", "The finest k-mesh has 2,016 points. The directions' energies are summed on it by tetrahedra, which have no smearing but converge more slowly with the k-mesh. The density, the spin and orbital moments and the elements' shares have a Gaussian smearing of 0.1 eV. The PAW data and the cutoff, of 528 eV, are the defaults of the DFT code."]}, "run_times": {"this_property": ["r²SCAN single point (12 atoms, 252 k-points, spin-polarised): 17 s on 8 vCPUs (Intel Xeon).", "NumPy and SciPy, dipolar sum over the spin density: 3 s on 8 vCPUs (Intel Xeon).", "r²SCAN single point with force-theorem magnetic anisotropy, continued from the converged state (12 atoms, 252 k-points, 2,016-point k-mesh for the non-self-consistent bands, spin-polarised): 4.5 min on 8 vCPUs (Intel Xeon).", "Together these used 39 vCPU-minutes."]}}